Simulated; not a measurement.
{"formula": "ZnTa2O6", "space_group": "P4_2/mnm", "property": "doping limits", "method": {"name": "r²SCAN supercells of the charged native defects, at one k-point, corrected for their size, and set against HSE06's band edges", "program": "VASP 6.6.1, with our DFT code for the band edges and the permittivity, and pydefect 0.10.1 for the correction", "known_error": "Where two crystals' limits differed by 0.75 eV or more, the one with the lower value had reached the higher measured carrier density in 26 of 26 p-type pairs, mostly against three oxides, and 36 of 47 n-type ones, and in wide gaps the limits can be too hopeful by 0.7 eV or more."}, "notes": ["The limits are from vacancies of Zn, Ta and O; interstitial Zn, Ta and O; the antisites O on Zn, O on Ta, Zn on O, Ta on O, Ta on Zn and Zn on Ta. Net charges are in brackets, with any spin. With its electrons paired, each is taken at its usual charges, or, if it has none, at growing charges of both signs, up to one that is too great for it, and beyond 4 only as far as its ions' full charges lead. Unpaired electrons are tried where one of those states has a level for them. A listed state needn't be the defect's stable one anywhere in the gap, and at a high charge may include carriers that the host traps beside it. The supercell has 72 atoms, and its images lie 9.5 Å apart. There, at one mean-value k-point, away from Γ, VASP relaxed 92 defect structures with PBEsol, and then, with r²SCAN, each defect's best at each charge that it held. A relaxation stops, often at its first step in the second functional, once it is predicted to gain under 4 meV more in the first or 8 meV in the second, and that gain is counted. One that runs out of steps may have up to 50 meV left. The size correction (after Kumagai and Oba) uses a static permittivity of 38 to 40 by axis.", "A limit is the Fermi level at which the first of these native defects costs nothing, and says nothing of whether a dopant dissolves or is shallow.", "The remaining notes are on the crystal's structure and ground state.", "In a wide-gap oxide of Ti, V, Nb, Ta, Mo or W, the gap in r²SCAN is typically 0 to 15% below the measured edge of absorption, by our tests."], "values": {"host_band_gap_eV": 4.47, "p_type_limit_above_valence_band_eV": 2.02, "n_type_limit_below_conduction_band_eV": 0.67, "growth_for_these_limits": "the best for each doping"}, "structure": {"cell": {"a": 4.739, "c": 9.188}, "sites": [["Zn", "2a", 0, 0, 0], ["Ta", "4e", 0, 0, 0.332], ["O", "4f", 0.3109, 0.3109, 0], ["O", "8j", 0.2957, 0.2957, 0.323]], "relaxed_in": "r²SCAN", "starting_structure": "a calculated one from the Materials Cloud three-dimensional crystals database, as copied in the data set Massive Atomic Diversity"}, "ground_state": {"method": "r²SCAN", "program": "our DFT code", "energy_above_hull_meV_per_atom": 7, "magnetic_order": "none"}, "notes_on_the_results": {"notes": ["Aligned by the mean electrostatic potential, HSE06's valence-band top lies 0.72 eV below r²SCAN's, and its conduction-band bottom 0.33 eV above r²SCAN's, whose gap is 3.42 eV with the supercell's settings. These values leave out spin–orbit coupling, which narrows the ground state's gap by 0.02 eV. HSE06 can make a gap this wide too narrow, and both limits too hopeful. In our tests the limits were up to 0.7 eV too hopeful in main-group oxides and nitrides, and the gaps fell shortest in salts, while those of titanates and a tantalate were about right. The chemical potentials are bounded by the crystal's competing phases, calculated in our DFT code with r²SCAN at 0 K, and by O₂ at 1000 K and 1 bar, with free energies from CODATA and the NIST-JANAF tables. Any lower form of its own formula is ignored.", "p-type limit: 2.02 eV, counted from the valence-band top into the gap. With the Fermi level there, Ta on Zn (3+) costs nothing. This is in the growth that favours p-type doping most, with chemical potentials, counted from the elements at 0 K, of −2.21 eV for Zn, −8.13 eV for Ta and −1.10 eV for O, in equilibrium with O₂ gas at 1000 K and 1 bar and solid Zn₃Ta₂O₈ from the Materials Project.", "In that growth, with the Fermi level at the valence-band top, the formation energies, in the order in which the donors would pin it, are −6.07 eV for Ta on Zn (3+), −7.01 eV for interstitial Ta (5+), −2.74 eV for interstitial Zn (2+), −9.48 eV for Ta on O (7+), −4.44 eV for Zn on O (4+), −2.16 eV for Ta on Zn (2+, spin 1/2), −2.05 eV for the O vacancy (2+), −5.34 eV for Ta on O (6+, spin 1/2), −2.59 eV for interstitial Zn (3+, spin 1/2), −3.23 eV for interstitial Ta (4+, spin 1/2), −1.76 eV for Zn on O (3+, spin 1/2), −2.34 eV for Ta on O (5+), 0.76 eV for Ta on O (4+, spin 1/2), 0.66 eV for Zn on O (2+), 3.87 eV for Ta on O (3+, spin 1), 3.84 eV for O on Zn (2+), 6.68 eV for Ta on O (2+, spin 1/2), 4.17 eV for O on Zn (+, spin 1/2) and 10.08 eV for Ta on O (+). Where a defect costs more at a greater charge, by these energies it never takes that charge with the Fermi level in the gap. Ta on Zn (3+) has 6 O at 1.98 to 2.02 Å, where Zn had 6 O at 2.08 to 2.13 Å.", "n-type limit: 0.67 eV, counted from the conduction-band bottom into the gap. With the Fermi level there, Zn on Ta (3−) costs nothing. This is in the growth that favours n-type doping most, with chemical potentials, counted from the elements at 0 K, of 0.00 eV for Zn, −2.20 eV for Ta and −3.45 eV for O, in equilibrium with elemental Zn and solid Ta₂O₅ (structure by analogy). The limit depends on how stable solid Ta₂O₅ really is, for which only a predicted structure was used.", "In that growth, with the Fermi level at the conduction-band bottom, the formation energies, in the order in which the acceptors would pin it, are −2.01 eV for Zn on Ta (3−), −1.32 eV for the Zn vacancy (2−), −1.40 eV for the Ta vacancy (5−), −1.05 eV for O on Zn (5−, spin 1/2), −0.74 eV for O on Zn (4−), 0.96 eV for interstitial O (3−, spin 1/2), 1.22 eV for interstitial O (2−), 3.45 eV for O on Ta (5−), 2.14 eV for O on Zn (3−, spin 1/2), 4.20 eV for Zn on O (4−), 4.32 eV for Ta on O (4−, spin 1/2), 5.52 eV for O on Ta (4−, spin 1/2), 4.25 eV for Ta on O (3−), 3.43 eV for O on Zn (2−), 4.07 eV for Zn on O (2−), 4.72 eV for Ta on O (2−, spin 1/2), 8.69 eV for O on Ta (3−), 3.31 eV for interstitial O (−, spin 1/2), 3.64 eV for Zn on O (−, spin 1/2), 5.38 eV for Ta on O (−), 11.01 eV for O on Ta (2−, spin 1/2) and 14.47 eV for O on Ta (−). Where a defect costs more at a greater charge, by these energies it never takes that charge with the Fermi level in the gap. Zn on Ta (3−) has 6 O at 2.03 to 2.17 Å, where Ta had 6 O at 1.99 Å.", "O on Zn (4+), O on Zn (3+), O on Ta (+), the Ta vacancy (4−) and Zn on Ta (2−) are left out, since each doesn't hold that charge here, and takes electrons from the valence band or from distant atoms. O on Ta (7−), O on Ta (6−) and Zn on O (3−) are left out, since each doesn't hold that charge here, and gives electrons to the conduction band or to distant atoms. Whether a defect holds a charge was tested only in PBEsol or r²SCAN, so a state that is left out might be held with the Fermi level between r²SCAN's band edge and HSE06's. A hole or an electron in a wide orbital that is made of a band's own states is taken to move with that band's edge from r²SCAN to HSE06. The formation energies above include that change, which is 0.72 eV for interstitial Zn (3+, spin 1/2), 0.33 eV for Ta on O (6+, spin 1/2), 0.66 eV for Zn on O (2−), 1.32 eV for Zn on O (4−) and 0.33 eV for Ta on O (4−, spin 1/2).", "The remaining notes are on the crystal's structure and ground state.", "The crystal lies 7 meV per atom above another structure of this formula, a measured one (COD 2002311) in space group Pbcn."]}, "run_times": {"this_property": ["Our DFT code, r²SCAN single point (18 atoms, 75 k-points): 10 s on 4 vCPUs (AMD EPYC).", "Our DFT code, HSE06 single point with band energies (18 atoms, 32 k-points, bands at 1 k-point): 25 s on 16 vCPUs (AMD EPYC).", "Our DFT code, r²SCAN single point with band energies (18 atoms, 108 k-points, bands at 4 k-points): 9 s on 4 vCPUs (AMD EPYC).", "Our DFT code, r²SCAN DFPT Γ-point phonons, permittivity and Born charges with their ground state (18 atoms, 75 k-points, further k-points of its own for the field's response): 22 s on 16 vCPUs (AMD EPYC).", "pydefect, finite-size charge corrections, 137 runs: 2 to 4 s each on 4 vCPUs, summing to 6.3 min.", "Its runs, timed or not, include those on the perfect crystal, and any on an element, but not those behind its hull of competing phases."]}}